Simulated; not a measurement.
{"formula": "Sc3Zr2In4", "space_group": "C2/m", "property": "plasma frequency and Fermi velocity", "method": {"name": "r²SCAN", "program": "The DFT code and BoltzTraP2 26.3.1", "known_error": "In our tests on 28 metals, its plasma frequencies missed the measured ones by 13% in the median and were mostly too high, most of all in the magnets Fe and FeSn, at 1.7 and 2.6 times the measured."}, "notes": ["BoltzTraP2 interpolated the bands from 1080 irreducible k-points. The sums over the Fermi surface are at 300 K, without spin–orbit coupling. The plasma frequency is Drude's, unscreened. All electrons are taken to have one mean free path λ, which isn't calculated. Correlations that make electrons heavier are left out.", "These are the figures of the magnetic order that is given, and can change much with that order.", "The remaining notes are on the crystal's structure and ground state.", "r²SCAN can give a metal moments that are too large, or that the real one lacks, and can choose the wrong order."], "structure": {"cell": {"a": 9.461, "b": 4.555, "c": 9.605, "beta": 100.95}, "sites": [["Sc", "2a", 0, 0, 0], ["Sc", "4i", 0.3268, 0, 0.4301], ["Zr", "4i", 0.3432, 0, 0.7809], ["In", "4i", 0.0012, 0, 0.6602], ["In", "4i", 0.3267, 0, 0.1047]], "relaxed_in": "r²SCAN", "starting_structure": "a calculated one from the Alexandria database"}, "values": {"plasma_frequency_eV": 1.82, "rms_fermi_velocity_1e5_m_per_s": 2.3, "resistivity_times_mean_free_path_1e-16_ohm_m2": 37.7, "lowest_plasma_frequency_eV": 1.41, "highest_plasma_frequency_eV": 2.42, "resistivity_times_mean_free_path_along_best_axis_1e-16_ohm_m2": 22.8, "resistivity_times_mean_free_path_along_worst_axis_1e-16_ohm_m2": 57.7}, "ground_state": {"method": "r²SCAN", "program": "dft", "energy_above_hull_meV_per_atom": 74, "magnetic_order": "antiferromagnetic"}, "notes_on_the_results": {"notes": ["The plasma frequency is 2.42 eV along b, 1.44 at 8° from the normal to the bc plane and 1.41 at 8° from c, with a root mean square of 1.82. On their own k-mesh, these sums have 0.54 states per eV and atom at the Fermi level.", "The resistivity times λ is 22.8 × 10⁻¹⁶ Ω m² along b, 54.9 at 2° from a and 57.7 at 2° from the normal to the ab plane, with a harmonic mean of 37.7."]}, "run_times": {"this_property": ["r²SCAN single point with band energies, 8 runs (18 atoms, 240 k-points, spin-polarised): from 55 s (bands at 150 k-points) to 2.2 min (bands at 320 k-points) on 16 vCPUs (AMD EPYC), summing to 13 min.", "BoltzTraP2, band interpolation and Boltzmann transport, 4 runs (18 atoms): from 3 s (20 bands, 56 irreducible k-points) to 9 s (22 bands, 1,080 irreducible k-points) on 4 vCPUs (AMD EPYC), summing to 20 s.", "Together these used 3.5 vCPU-hours."]}}